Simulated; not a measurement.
{"formula": "V4Mn5Zn", "space_group": "P4/mmm", "property": "plasma frequency and Fermi velocity", "method": {"name": "r²SCAN", "program": "The DFT code and BoltzTraP2 26.3.1", "known_error": "In our tests on 28 metals, its plasma frequencies missed the measured ones by 13% in the median and were mostly too high, most of all in the magnets Fe and FeSn, at 1.7 and 2.6 times the measured."}, "notes": ["BoltzTraP2 interpolated the bands from 3472 irreducible k-points. The sums over the Fermi surface are at 300 K, without spin–orbit coupling. The plasma frequency is Drude's, unscreened. All electrons are taken to have one mean free path λ, which isn't calculated. Correlations that make electrons heavier are left out.", "These are the figures of the magnetic order that is given, and can change much with that order.", "The remaining notes are on the crystal's structure and ground state.", "r²SCAN can give a metal moments that are too large, or that the real one lacks, and can choose the wrong order.", "r²SCAN's large moments on V or Mn made several metals' volumes over 5% too large in our tests."], "caution": "Some of these results are doubtful; see the notes after them.", "values": {"plasma_frequency_eV": 3.22, "rms_fermi_velocity_1e5_m_per_s": 3.41, "resistivity_times_mean_free_path_1e-16_ohm_m2": 21.3, "lowest_plasma_frequency_eV": 0.16, "highest_plasma_frequency_eV": 3.94, "resistivity_times_mean_free_path_along_best_axis_1e-16_ohm_m2": 14.2, "resistivity_times_mean_free_path_along_worst_axis_1e-16_ohm_m2": null}, "structure": {"cell": {"a": 3.053, "c": 14.643}, "sites": [["V", "2g", 0, 0, 0.1014], ["V", "2g", 0, 0, 0.3056], ["Mn", "1c", 0.5, 0.5, 0], ["Mn", "2h", 0.5, 0.5, 0.2008], ["Mn", "2h", 0.5, 0.5, 0.3977], ["Zn", "1b", 0, 0, 0.5]], "relaxed_in": "r²SCAN", "starting_structure": "a calculated one from the Alexandria database"}, "ground_state": {"method": "r²SCAN", "program": "dft", "energy_above_hull_meV_per_atom": 10, "magnetic_order": "antiferromagnetic"}, "notes_on_the_results": {"notes": ["The plasma frequency is 3.94 eV in the ab plane and 0.16 along c, with a root mean square of 3.22. On their own k-mesh, these sums have 0.47 states per eV and atom at the Fermi level.", "The resistivity times λ is 14.2 × 10⁻¹⁶ Ω m² in the ab plane and 3900 along c, with a harmonic mean of 21.3. A product of over 999 isn't given as a value, since it is only rough, and the k-mesh's noise can make it far too low.", "A plasma frequency under 0.2 eV may be mostly the k-mesh's noise."]}, "run_times": {"this_property": ["r²SCAN single point with band energies, 24 runs (20 atoms, 338 k-points, spin-polarised): from 33 s (bands at 45 k-points) to 2.9 min (bands at 348 k-points) on 16 vCPUs, summing to 36 min.", "BoltzTraP2, band interpolation and Boltzmann transport, 5 runs (20 atoms, 32 bands): from 6 s (45 irreducible k-points) to 31 s (1,380 irreducible k-points) on 4 vCPUs (AMD EPYC), summing to 68 s.", "BoltzTraP2, band interpolation and Boltzmann transport (20 atoms, 32 bands, 3,472 irreducible k-points): 78 s on 32 vCPUs (AMD EPYC).", "Together these used 10 vCPU-hours."]}}